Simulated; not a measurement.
{"formula": "Sr2RhPtGa4", "space_group": "Amm2", "property": "plasma frequency and Fermi velocity", "method": {"name": "r²SCAN", "program": "The DFT code and BoltzTraP2 26.3.1", "known_error": "In our tests on 28 metals, its plasma frequencies missed the measured ones by 13% in the median and were mostly too high, most of all in the magnets Fe and FeSn, at 1.7 and 2.6 times the measured."}, "notes": ["BoltzTraP2 interpolated the bands from 3860 irreducible k-points. The sums over the Fermi surface are at 300 K, without spin–orbit coupling. The plasma frequency is Drude's, unscreened. All electrons are taken to have one mean free path λ, which isn't calculated. Correlations that make electrons heavier are left out."], "values": {"plasma_frequency_eV": 4.25, "rms_fermi_velocity_1e5_m_per_s": 5.7, "resistivity_times_mean_free_path_1e-16_ohm_m2": 16.5, "lowest_plasma_frequency_eV": 3.17, "highest_plasma_frequency_eV": 4.79, "resistivity_times_mean_free_path_along_best_axis_1e-16_ohm_m2": 13.6, "resistivity_times_mean_free_path_along_worst_axis_1e-16_ohm_m2": 25.2}, "structure": {"cell": {"a": 7.371, "b": 4.173, "c": 11.193}, "sites": [["Sr", "2a", 0, 0, 0], ["Sr", "2b", 0.5, 0, 0.1067], ["Rh", "2a", 0, 0, 0.2696], ["Pt", "2b", 0.5, 0, 0.8334], ["Ga", "4c", 0.1881, 0, 0.7254], ["Ga", "4c", 0.3029, 0, 0.3793]], "relaxed_in": "r²SCAN", "starting_structure": "a calculated one from the Open Quantum Materials Database"}, "ground_state": {"method": "r²SCAN", "program": "dft", "energy_above_hull_meV_per_atom": 41, "magnetic_order": "none"}, "notes_on_the_results": {"notes": ["The plasma frequency is 4.79 eV along b, 4.60 along a and 3.17 along c, with a root mean square of 4.25. On their own k-mesh, these sums have 0.46 states per eV and atom at the Fermi level.", "The resistivity times λ is 13.6 × 10⁻¹⁶ Ω m² along b, 14.6 along a and 25.2 along c, with a harmonic mean of 16.5."]}, "run_times": {"this_property": ["r²SCAN single point with band energies (8 atoms, 300 k-points, bands at 102 k-points): 34 s on 4 vCPUs (AMD EPYC).", "r²SCAN single point with band energies, 9 runs (8 atoms, 300 k-points): from 19 s (bands at 228 k-points) to 66 s (bands at 1,930 k-points) on 16 vCPUs (AMD EPYC), summing to 5.1 min.", "BoltzTraP2, band interpolation and Boltzmann transport, 4 runs (8 atoms, 5 bands): from 5 s (102 irreducible k-points) to 16 s (1,446 irreducible k-points) on 4 vCPUs (AMD EPYC), summing to 35 s.", "BoltzTraP2, band interpolation and Boltzmann transport (8 atoms, 5 bands, 3,860 irreducible k-points): 51 s on 32 vCPUs (AMD EPYC).", "Together these used 1.9 vCPU-hours."]}}